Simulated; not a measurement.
{"formula": "Sc2HfCo2", "space_group": "C2/c", "property": "Bader charges", "method": {"name": "r²SCAN, with Bader's analysis of the density", "program": "our DFT code", "known_error": "In our tests on over 100 crystals, our DFT code's and VASP's mean charges of an element differed by 0.01 e in the median, and by about 0.3 e at most, in perchlorates, where our DFT code's match a calculation with all the electrons."}, "notes": ["A Bader charge is not an oxidation state: in a salt it's usually smaller, and in an alloy it also counts how the atoms share the space.", "Our own script averages the atoms' charges, and gives any maximum of the density on a bond between two like atoms of a non-metal or metalloid to those atoms.", "Electrons between the atoms, as in an electride, count as an atom's unless the density has a maximum there.", "The values leave out spin–orbit coupling.", "The remaining notes are on the crystal's structure and ground state.", "r²SCAN puts the magnetic metals Cr, Fe and Co too low in energy beside many of their compounds, so one that has been made can seem unstable, most of all where that element is among its competing phases."], "structure": {"cell": {"a": 9.373, "b": 5.215, "c": 7.387, "beta": 104.17}, "sites": [["Sc", "8f", 0.148, 0.1483, 0.1477], ["Hf", "4e", 0, 0.6342, 0.25], ["Co", "8f", 0.1445, 0.3456, 0.4986]], "relaxed_in": "r²SCAN", "starting_structure": "a calculated one from the Alexandria database"}, "values": {"mean_charges_e": {"Sc": 1.47, "Hf": 0.63, "Co": -1.78}, "mean_basin_volumes_Å3": {"Sc": 11.9, "Hf": 19.5, "Co": 22.1}}, "ground_state": {"method": "r²SCAN", "program": "our DFT code", "energy_above_hull_meV_per_atom": 168, "magnetic_order": "none"}, "run_times": {"this_property": ["Our DFT code, r²SCAN single point with Bader charges (10 atoms, 576 k-points): 22 s on 16 vCPUs (Intel Xeon)."]}}